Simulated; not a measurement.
{"formula": "La3AgGeS7", "space_group": "P6_3", "property": "spin–orbit splittings at the band edges", "method": {"name": "r²SCAN with spin–orbit coupling", "program": "dft", "known_error": "In our tests on 11 semiconductors with no atom heavier than tellurium, r²SCAN's split-off energies were typically 5% under the measured ones (in Carrier and Wei, arXiv:cond-mat/0403409), while its gaps are usually too narrow, and its spin splittings have had only one test against measurement (Sakano et al., arXiv:1205.3005)."}, "notes": ["The bands, and so the gap, were made self-consistent with spin–orbit coupling, with no atom moved.", "Coordinates of k are in the reciprocal axes of the conventional cell.", "The remaining notes are on the crystal's structure and ground state.", "r²SCAN puts Cu's and Ag's filled d levels too high, so such a compound's gap is typically 0.6 to 1.1 eV too narrow, and can close."], "structure": {"cell": {"a": 10.502, "c": 5.877}, "sites": [["Ag", "2a", 0, 0, 0], ["La", "6c", 0.1238, 0.359, 0.0424], ["Ge", "2b", "1/3", "2/3", 0.6284], ["S", "2b", "1/3", "2/3", 0.2566], ["S", "6c", 0.0908, 0.2646, 0.5275], ["S", "6c", 0.1114, 0.5892, 0.7787]], "relaxed_in": "r²SCAN", "starting_structure": "a calculated one from the Materials Project"}, "values": {"r²SCAN_gap_without_the_coupling_eV": 2.29, "r²SCAN_gap_with_the_coupling_eV": 2.27, "valence_top_at": "near k = (0, 0, 0.17)", "conduction_bottom_at": "K", "valence_spin_splitting_meV": 30, "conduction_spin_splitting_meV": 0}, "measured": ["Measured: band gap 2.5 eV (hexagonal)."], "ground_state": {"method": "r²SCAN", "program": "dft", "energy_above_hull_meV_per_atom": 0, "magnetic_order": "none"}, "notes_on_the_results": {"notes": ["Without the coupling, neither edge is a threefold level that lies clear of the other bands, so no split-off energy is given.", "Spins at the valence edge: the band's two branches lie 30 meV apart. The edge lies 0.178 Å⁻¹ from Γ, where time reversal makes them meet, and 44 meV higher than the band there. That is more than the splitting, so the edge has been moved by something else, and no linear coefficient describes it. Close to Γ the band's branches part by 2αk, with α of 0.61 eV Å along [0 0 1] and next to nothing across it, which doesn't count as the edge's.", "Spins at the conduction edge: the band's two branches lie within 1 meV of each other. The edge is a valley away from the k-points at which time reversal makes them meet, so it has no linear coefficient."]}, "run_times": {"this_property": ["r²SCAN+SOC single point with band energies (24 atoms, 36 k-points, with a search for the band edges over many further k-points): 2.3 min on 16 vCPUs (AMD EPYC)."]}}